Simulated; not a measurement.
{"formula": "LiCuF4", "space_group": "C2/m", "property": "band gap", "method": {"name": "HSE06, without phonons or spin–orbit coupling, but for the values that name the coupling", "program": "dft", "known_error": "In our one test on a compound with trivalent Cu, Ag or Au, the mixed-valent AgO, HSE06's gap was a few tenths of an eV narrower than the measured one, though it often overstates other metals' gaps between d levels."}, "notes": ["If this gap lies between the filled and the empty d levels of Cu, HSE06 may overstate it, since in pyrite it sets such levels over 1 eV farther apart than GW does (Zhang and Jiang, 2021, Front. Chem. 9, 747972).", "HSE06's band edges were sought on its k-mesh, at points where the ground state's bands lie at or near their edges, and where its own levels pointed to a narrower gap. So a place that symmetry doesn't fix is usually taken from those bands, and is only rough.", "Coordinates of k are in the reciprocal axes of the conventional cell."], "caution": "The crystal's structure or ground state is in some doubt; see the notes after the results.", "values": {"band_gap_eV": 3.26, "gap_type": "indirect", "valence_top_at": "zone-boundary point k = (0.5, 0.5, 0)", "conduction_bottom_at": "zone-boundary point k = (0, 0, 0.5)", "least_direct_gap_eV": 3.5, "least_direct_gap_at": "near k = (0.67, 0, 0.09)", "band_gap_with_spin_orbit_eV": 3.26}, "structure": {"cell": {"a": 6.611, "b": 6.051, "c": 3.239, "beta": 98.61}, "sites": [["Li", "2a", 0, 0, 0], ["Cu", "2d", 0, 0.5, 0.5], ["F", "4h", 0, 0.2086, 0.5], ["F", "4i", 0.3038, 0, 0.0669]], "relaxed_in": "r²SCAN", "starting_structure": "a calculated one from the Alexandria database"}, "ground_state": {"method": "r²SCAN", "program": "dft", "energy_above_hull_meV_per_atom": 57, "band_gap_eV": 0.99, "magnetic_order": "none"}, "notes_on_the_results": {"notes": ["Spin–orbit coupling doesn't change the gap in r²SCAN on this structure, and so is taken not to change HSE06's.", "In hindsight, the test on AgO probably shows no error of HSE06's.", "The remaining notes are on the crystal's structure and ground state.", "The crystal lies 57 meV per atom above another structure of this formula, one from the Materials Project in space group P2_1/c."]}, "run_times": {"this_property": ["HSE06 single point with band energies (6 atoms, 250 k-points, bands at 10 k-points): 17 s on 16 vCPUs (Intel Xeon).", "r²SCAN+SOC single point with band energies (6 atoms, 252 k-points, with a search for the band edges over many further k-points): 8 s on 16 vCPUs (Intel Xeon).", "Together these used 6.7 vCPU-minutes.", "Of these, the runs added for a study of the band edges with spin–orbit coupling (methods run: r²SCAN+SOC) used 2.1 vCPU-minutes.", "A calculation may also rest on runs that weren't added for it."]}}